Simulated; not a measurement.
{"formula": "BaTi5O11", "space_group": "P2_1/c", "property": "relaxed structure and ground state", "method": {"name": "HSEsol", "program": "dft", "in_general": "The crystal is relaxed with density functional theory in a plane-wave PAW code, using HSEsol, a hybrid of PBEsol with a quarter of exact exchange at short range, with spin. DFT starts from a learned potential's guess (PET-MAD or PET-OMat) where that lies near the starting structure, and from the starting structure too where the guess goes far. A few collinear magnetic orders are tried wherever a moment survives, and the relaxation keeps the starting symmetry unless such an order lowers it. All this is at 0 K, for perfectly ordered crystals, without zero-point energy, spin–orbit coupling, a Hubbard U or long-range dispersion forces. Here r²SCAN relaxes each crystal first and searches its magnetic orders. HSEsol then relaxes it again on a coarser k-mesh, and its energy is corrected to the usual mesh by the change that r²SCAN shows between the two. In HSE06, where we tested it, that leaves an error of about 2 meV per atom in an insulator, and up to 20 in a metal. Where both functionals give a crystal no moments and a gap of over 0.15 eV, and r²SCAN shows that the coarser mesh displaces its structure, that is corrected in the same way.", "caveats": ["HSEsol keeps HSE06's screening length, which HSE06's authors chose partly by its agreement with 13 solids' measured band gaps, and this crystal may have been among them."]}, "values": {"volume_Å3_per_atom": 11.5, "density_g_per_cm3": 4.7, "formation_energy_eV_per_atom": -3.326, "band_gap_eV": 4.35, "least_direct_gap_eV": 4.35, "magnetic_order": "none"}, "structure": {"cell": {"a": 7.464, "b": 13.938, "c": 9.844, "beta": 130.25}, "sites": [["Ba", "4e", 0.0362, 0.0821, 0.2366], ["Ti", "4e", 0.0245, 0.6614, 0.6566], ["Ti", "4e", 0.2394, 0.1749, 0.6897], ["Ti", "4e", 0.2948, 0.6616, 0.0519], ["Ti", "4e", 0.4745, 0.509, 0.7302], ["Ti", "4e", 0.4904, 0.1743, 0.0702], ["O", "4e", 0.0195, 0.6037, 0.8398], ["O", "4e", 0.0136, 0.747, 0.0072], ["O", "4e", 0.2097, 0.5712, 0.6706], ["O", "4e", 0.2339, 0.2394, 0.8706], ["O", "4e", 0.2482, 0.0869, 0.0254], ["O", "4e", 0.2663, 0.741, 0.8747], ["O", "4e", 0.2815, 0.0829, 0.5842], ["O", "4e", 0.2994, 0.591, 0.2288], ["O", "4e", 0.4798, 0.2411, 0.2422], ["O", "4e", 0.4984, 0.0984, 0.9111], ["O", "4e", 0.5064, 0.5749, 0.1074]], "relaxed_in": "HSEsol", "starting_structure": "a measured one from the Crystallography Open Database", "before_relaxation": {"space_group": "P2_1/c", "cell": {"a": 7.52, "b": 14.02, "c": 9.933, "beta": 130.18}, "sites": [["Ba", "4e", 0.0321, 0.0826, 0.2329], ["Ti", "4e", 0.0246, 0.6621, 0.6569], ["Ti", "4e", 0.238, 0.1732, 0.6899], ["Ti", "4e", 0.2952, 0.6615, 0.0509], ["Ti", "4e", 0.4775, 0.5087, 0.7308], ["Ti", "4e", 0.4879, 0.1755, 0.0722], ["O", "4e", 0.008, 0.6048, 0.8369], ["O", "4e", 0.0165, 0.7495, 0.0032], ["O", "4e", 0.2071, 0.5734, 0.6672], ["O", "4e", 0.2311, 0.2406, 0.872], ["O", "4e", 0.2501, 0.0863, 0.0269], ["O", "4e", 0.2636, 0.7419, 0.8723], ["O", "4e", 0.2767, 0.0854, 0.5824], ["O", "4e", 0.2968, 0.5913, 0.2313], ["O", "4e", 0.4791, 0.2406, 0.2462], ["O", "4e", 0.4925, 0.0975, 0.9101], ["O", "4e", 0.4975, 0.5753, 0.1025]]}}, "measured": ["Measured at an unlisted temperature: a = 7.520 Å, b = 14.020 Å, c = 9.933 Å and β = 130.18° (Tillmanns, Acta Crystallographica B 25, 1444, 1969; COD 2107200). The relaxed volume is 2.3% smaller. In the measured cell, the relaxed fractional coordinates put every atom within 0.08 Å of its measured place."], "notes_on_the_results": {"notes": ["Relaxed BaTi₅O₁₁: space group P2_1/c, 68 atoms in the primitive cell, 11.50 Å³ per atom, 4.70 g/cm³", "Neighbours: Ba has 11 O at 2.64 to 3.23 Å [1 more O at 3.33 Å]. Ti1, Ti2, Ti3 and Ti4 have 6 O at 1.77 to 2.20 Å [TiO₆ octahedron, uneven bonds, angles 77 to 103°]. Ti5 has 6 O at 1.87 to 1.98 Å [TiO₆ octahedron, angles 82 to 98°]. O1, O4, O6 and O8 have 3 Ti at 1.87 to 2.07 Å and 1 Ba at 2.74 to 3.03 Å. O2 has 3 Ti (1 at 1.90, 1 at 1.91 and 1 at 2.20 Å, the nearest two 131° apart) and 1 Ba at 3.23 Å. O3 has 2 Ti at 1.81 and 1.87 Å (161° apart) and 2 Ba at 2.78 and 3.15 Å. O5 and O10 have 3 Ti at 1.92 to 2.08 Å and 1 Ba at 3.10 to 3.13 Å. O7 and O11 have 2 Ti at 1.77 to 1.91 Å (104 to 105° apart) and 1 Ba at 2.64 to 2.69 Å. O9 has 3 Ti (1 at 1.91, 1 at 1.94 and 1 at 1.98 Å). The shortest Ti–Ti distance is 2.89 Å and Ba–Ti 3.47 Å.", "Formation energy: −3.326 eV per atom, from bcc Ba (space group Im-3m), ω-Ti (space group P6/mmm, ferrimagnetic in the lowest state that our search found in HSEsol, unlike the real metal; HSEsol puts this form 27 meV per atom lower than hcp Ti) and O₂ molecules.", "Magnetism: no moments.", "r²SCAN had relaxed the crystal to 11.86 Å³ per atom.", "Band gap (HSEsol): 4.35 eV, direct, at the zone-boundary point k = (0.5, 0, 0). On this structure r²SCAN's gap is 3.24 eV, and direct. Here k is in the reciprocal axes of the conventional cell."]}, "run_times": {"this_calculation": ["The learned potential PET-MAD, first guess at the structure, which DFT may not use (68 atoms): 26 s on 4 vCPUs (AMD EPYC).", "r²SCAN single point, 3 runs (68 atoms): from 27 s (12 k-points, spin-polarised) to 51 s (48 k-points) on 16 vCPUs (AMD EPYC), summing to 1.9 min.", "r²SCAN single point (68 atoms, 4 k-points): 17 s on 4 vCPUs (Intel Xeon).", "r²SCAN relaxation (68 atoms, 12 k-points, 7 steps): 28 s on 16 vCPUs (AMD EPYC).", "HSEsol relaxation (68 atoms, 4 k-points, 9 steps): 38 min on 16 vCPUs (AMD EPYC).", "r²SCAN single point with band energies, 2 runs (68 atoms, 12 k-points): 12 s (bands at 5 k-points) and 73 s (bands at 46 k-points) on 16 vCPUs (AMD EPYC).", "HSEsol single point (68 atoms, 8 k-points): 3.4 min on 32 vCPUs (AMD EPYC).", "Together these used 13 vCPU-hours."]}}